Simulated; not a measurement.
{"formula": "TaW7", "space_group": "P4/mmm", "property": "thermal expansion", "method": {"name": "the quasi-harmonic approximation to first order (Grüneisen's relation), by finite displacements in r²SCAN", "program": "The DFT code for the forces and stresses, with our own scripts for the phonons and their sums", "known_error": "In our test of r²SCAN on 24 metals, mostly elements, the mean coefficient near 300 K was typically 10% from the measured one, and nine in ten were within 27%, while along an axis r²SCAN and PBEsol differed by up to 7 × 10⁻⁶/K in seven metals, and by 17 in a layered one."}, "notes": ["The phonons are frozen waves at one special wavevector, in a supercell of 16 atoms, with the crystal pulled and pushed by up to 0.8%.", "The modes and the stiffness are kept as at 0 K, so above 300 K a real crystal's coefficient usually rises further than these do.", "The full quasi-harmonic approximation, which lets the crystal soften as it swells and here, as a simplification, takes each frequency as a straight line in the strain, is no surer than the first order.", "In our test, a finer set of wavevectors typically moved the Grüneisen parameter of a group of modes by under 0.1, but by up to 0.4, and its mean frequency by up to 6%.", "The listed modes are at the volume of 0 K, and their Grüneisen parameters are for pressure from all sides. A single mode's is less sure than a group's, above all at a low frequency.", "In a metal the axes are much less sure than their mean.", "Left out are defects, melting and other changes of phase, and any anharmonicity beyond the modes' shift with strain.", "A mean coefficient is over the directions, and at one temperature unless a range is named. The bulk moduli are Reuss's bound. Those at 0 and 300 K are the static lattice's at those temperatures' volumes, so they have only the softening that comes from swelling. The modes are grouped by frequency, and their Grüneisen parameters are weighted by heat capacity. Those, the thermal pressures and any compliances are at the volume of 0 K with zero-point motion, and the mean coefficient is the thermal pressure over three times the modulus there.", "The values leave out spin–orbit coupling."], "structure": {"cell": {"a": 4.498, "c": 6.374}, "sites": [["Ta", "1a", 0, 0, 0], ["W", "1b", 0, 0, 0.5], ["W", "1c", 0.5, 0.5, 0], ["W", "1d", 0.5, 0.5, 0.5], ["W", "4i", 0, 0.5, 0.2524]], "relaxed_in": "r²SCAN", "starting_structure": "a calculated one from the Open Quantum Materials Database"}, "values": {"mean_linear_expansion_at_300_K_1e-6_per_K": 4.2, "expansion_by_axis_at_300_K_1e-6_per_K": {"a": 4.2, "b": 4.2, "c": 4.3}, "thermal_pressure_by_axis_at_300_K_MPa_per_K": {"a": 3.8, "b": 3.8, "c": 3.9}, "compliances_at_0_K_per_TPa": {"S11 + S12": 1.73, "S13": -0.63, "S33": 2.36}, "mean_linear_expansion_by_temperature_1e-6_per_K": {"100 K": 2.8, "200 K": 4.0, "300 K": 4.2, "400 K": 4.4, "500 K": 4.4, "700 K": 4.4, "1000 K": 4.5, "1300 K": 4.5}, "mean_linear_expansion_from_300_to_1000_K_1e-6_per_K": 4.4, "fully_quasi_harmonic_expansion_at_300_K_1e-6_per_K": 4.3, "mean_gruneisen_parameter_at_300_K": 1.57, "mean_frequency_by_third_of_the_modes_cm-1": {"lowest": 128, "middle": 178, "highest": 195}, "gruneisen_parameter_by_third_of_the_modes": {"lowest": 1.2, "middle": 1.6, "highest": 2.0}, "part_of_mean_expansion_by_third_of_the_modes_1e-6_per_K": {"lowest": 1.1, "middle": 1.4, "highest": 1.7}, "thermal_pressure_at_300_K_MPa_per_K": 3.9, "zero_point_swelling_percent_of_volume": 0.17, "volume_at_300_K_Å3_per_atom": 16.19, "density_at_300_K_g_per_cm3": 18.82, "static_bulk_modulus_GPa": 305, "bulk_modulus_at_0_K_GPa": 303, "bulk_modulus_at_300_K_GPa": 301, "heat_capacity_at_constant_pressure_at_300_K_J_per_K_mol_atoms": 24.0, "specific_heat_at_300_K_J_per_g_K": 0.131, "electrons_part_of_heat_capacity_J_per_K_mol_atoms": 0.3, "calculated_wavevectors": [{"at": "R", "modes_as_cm-1_and_gruneisen_parameter": [[125, 1.3], [127, 1.3], [128, 1.3], [128, 1.2], [128, 1.2], [128, 1.3], [128, 1.2], [129, 1.2], [173, 1.68], [174, 1.29], [175, 1.92], [177, 1.23], [179, 1.52], [179, 1.21], [183, 1.84], [185, 1.8], [189, 2.1], [191, 2.07], [192, 2.04], [193, 2.02], [193, 2.06], [197, 1.9], [202, 1.84], [204, 1.77]]}]}, "ground_state": {"method": "r²SCAN", "program": "dft", "energy_above_hull_meV_per_atom": 2, "magnetic_order": "none"}, "notes_on_the_results": {"notes": ["The wavevectors were chosen by the learned potentials PET-OMAD and PET-MAD, which give 5.1 and 5.9 × 10⁻⁶/K for the mean coefficient at 300 K, on structures that the potentials relaxed and DFT didn't. In our tests such a set typically missed a denser one's mean coefficient by 1%, and one time in ten by 4%, and an axis by three times as much.", "No mode at these wavevectors has a negative Grüneisen parameter.", "In DFT the crystal has no imaginary mode at the wavevectors that were calculated for these numbers, near the volume that zero-point motion gives it. The electrons are smeared by 0.25 eV, which can hide an instability that comes from states near the Fermi level. The crystal is stable throughout the zone in the learned potentials PET-OMAD, PET-MAD and PET-OMat, on structures that the potentials relaxed and DFT didn't.", "A separate calculation of its harmonic spectrum, by frozen waves, found no imaginary mode at its own wavevectors."]}, "run_times": {"this_property": ["The learned potential PET-OMAD, relaxation, and quasi-harmonic phonons in supercells (8-atom unit cell): 76 s on 4 vCPUs (Intel Xeon).", "The learned potential PET-MAD, relaxation, and quasi-harmonic phonons in supercells (8-atom unit cell): 2.0 min on 4 vCPUs (Intel Xeon).", "The learned potential PET-OMat, relaxation, and quasi-harmonic phonons in supercells (8-atom unit cell): 79 s on 4 vCPUs (Intel Xeon).", "r²SCAN single point, 12 runs (8 atoms, 640 k-points): 15 to 21 s each on 4 vCPUs (Intel Xeon), summing to 3.6 min.", "r²SCAN single point, 16 runs (16 atoms, 120 k-points): 12 to 31 s each on 16 vCPUs, summing to 6.0 min.", "Together these used 2.1 vCPU-hours."]}}